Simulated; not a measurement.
{"formula": "ZrO1.875S0.125", "space_group": "P2_1/c", "property": "random alloy", "of": {"alloy": "Zr(O1-xSx)2", "x": 0.062}, "method": {"name": "r²SCAN on a special quasirandom cell of 120 atoms, at 0 K and without the entropy of mixing; the gap is HSE06's without spin–orbit coupling, self-consistent on one k-point, plus what a dense mesh adds in the end members, and with degenerate band edges averaged", "program": "The DFT code, and icet 4.0 for the arrangement", "known_error": "In our tests on 150 semiconductors to which it gave 1 to 4 eV, HSE06 missed the measured gap by 0.3 eV on average, and was up to about 1 eV too narrow in ionic ones."}, "notes": ["In our tests two codes' mixing energies differed by up to 1.3 meV per atom, which here would be 0.03 eV in the interaction parameter.", "The cell holds only 5 S atoms, so it is a rough stand-in for a random alloy.", "S is spread evenly over 2 kinds of site, though real atoms may prefer one.", "The formation energy is relative to ω-Zr (lower in r²SCAN than its usual form), O₂ molecules and orthorhombic S₈.", "Our list of phases has no other structure of this formula, so none was compared.", "Coordinates of k are in the reciprocal axes of the conventional cell."], "values": {"band_gap_eV": 3.46, "band_gap_with_spin_orbit_eV": 3.46, "gap_type": null, "bowing_at_this_x_eV": null, "end_members_gaps_in_this_structure_eV": {"ZrO2": 5.21, "ZrS2": 1.46}, "mixing_energy_meV_per_atom": 71.4, "interaction_parameter_eV_per_shared_site": 1.828, "formation_energy_eV_per_atom": -3.546, "density_g_per_cm3": 5.68, "volume_Å3_per_atom": 12.2, "volume_above_vegards_law_percent": -0.5}, "structure": {"cell": {"a": 5.217, "b": 5.328, "c": 5.339, "beta": 99.33}, "sites": [["Zr", "4e", 0.2243, 0.0423, 0.2895], [{"O": 0.938, "S": 0.062}, "4e", 0.049, 0.7414, 0.5211], [{"O": 0.938, "S": 0.062}, "4e", 0.424, 0.1494, 0.6719]], "relaxed_in": "r²SCAN", "starting_structure": "one between the relaxed ZrO2 and ZrS2, both begun in the structure of ZrO2, which is a measured one from the Crystallography Open Database"}, "ground_state": {"method": "r²SCAN", "program": "dft", "energy_above_hull_meV_per_atom": 78}, "notes_on_the_results": {"notes": ["The valence top has only 11% of its weight at Γ. So the gap is neither direct nor indirect, and may be that of an impurity level within ZrO2's gap.", "The bowing has no value, since a band edge is unlike the end members'. Taken as they stand, the gaps would give 26.11 eV.", "That figure is of the gap from Γ to near k = (0.45, 0, 0.14), which is 5.22 eV in ZrO2 and 1.57 in ZrS2.", "Among measured and predicted phases the hull is of ZrO2 (P2_1/c) and ZrOS (P2_13), and lies 7 meV per atom below the end members in this structure, from which the mixing energy is taken.", "The structure is the supercell's average, in ZrO2's symmetry, and the atoms lie up to 0.82 Å from its sites. A learned potential took the relaxation's first steps, and DFT finished it."]}, "run_times": {"this_property": ["r²SCAN single point, 7 runs (12 atoms): from 7 s (150 k-points) to 32 s (36 k-points, spin-polarised) on 4 vCPUs, summing to 2.3 min.", "r²SCAN relaxation, 3 runs (12 atoms): from 20 s (3×3×3 k-mesh, 9 steps) to 70 s (72 k-points, 6 steps) on 4 vCPUs, summing to 1.9 min.", "r²SCAN relaxation (120 atoms, 2×2×2 k-mesh, 7 steps): 7.2 min on 16 vCPUs (AMD EPYC).", "r²SCAN single point with band energies, 3 runs: from 5 s (12 atoms, 72 k-points, bands at 148 k-points) to 2.8 min (120 atoms, 1 k-point, bands at 5 k-points) on 16 vCPUs, summing to 3.0 min.", "r²SCAN single point with band energies, 6 runs (12 atoms): from 6 s (72 k-points, bands at 31 k-points) to 22 s (36 k-points, bands at 49 k-points) on 4 vCPUs, summing to 61 s.", "The learned potential PET-MAD, first guess at the structure, which DFT may not use (12 atoms): 16 s on 4 vCPUs (AMD EPYC).", "The learned potential PET-MAD, relaxations of the shaken end members, with the choice of their supercell (120 atoms): 81 s on 4 vCPUs (AMD EPYC).", "HSE06 single point with band energies, 4 runs (12 atoms, bands at 4 k-points): from 26 s (10 k-points) to 2.7 min (72 k-points) on 16 vCPUs (AMD EPYC), summing to 5.3 min.", "icet and the learned potential PET-MAD, search for a special quasirandom structure, and its relaxation to start DFT from (120 atoms): 2.1 min on 4 vCPUs (AMD EPYC).", "r²SCAN+SOC single point with band energies, 2 runs (12 atoms, 10 k-points, bands at 4 k-points): 39 to 65 s each on 4 vCPUs (AMD EPYC).", "HSE06 single point with unfolded bands (120 atoms, 1 k-point, bands at 4 k-points): 44 min on 16 vCPUs (AMD EPYC).", "Together these used 17 vCPU-hours.", "Its runs, timed or not, include those on its pure end members."]}}